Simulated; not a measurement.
{"formula": "Cu2HgO4", "space_group": "I4_1/a", "property": "Seebeck coefficient against doping and temperature", "of": {"carriers": "electrons"}, "method": {"name": "Boltzmann equation at a constant relaxation time, on HSE06's bands with spin–orbit coupling, as our own script fitted them to its levels and r²SCAN's", "program": "The DFT code and BoltzTraP2 26.3.1", "known_error": "In our tests on 16 doped crystals with gaps under 1 eV in r²SCAN, it missed 66 measured coefficients by 20 μV/K in the median, and nine in ten by under 70."}, "notes": ["BoltzTraP2 interpolated the bands from 112 k-points that symmetry leaves distinct, and misses further points near the edges by about 1 meV.", "Each mass is that of one parabolic band with as many electrons and the same conductivity or Seebeck coefficient.", "The values without an axis are for grains of all orientations side by side.", "While one sign of carrier conducts, the coefficient depends on how the relaxation time changes with energy, and not on its length. The second set of values has scattering in proportion to the density of states, which in doped crystals missed measurements by more, nearly always falling short, and sometimes had the wrong sign.", "The highest power factor is sought among the dopings of 10¹⁷ to 10²¹ per cm³ that give the coefficient the carriers' own sign, and leave the Fermi level within 0.5 eV of the gap.", "Doping only moves the Fermi level in the static crystal's bands, which is crude at 10²¹ per cm³. Phonon drag and polarons are left out, and whether the crystal can be so doped or so heated isn't calculated."], "caution": "Some of these results are doubtful; see the notes after them.", "values": {"net_doping_per_cm3": [1e+18, 1e+19, 1e+20, 1e+21], "seebeck_coefficient_microvolt_per_K": {"300 K": [-592, -394, -198, -48], "600 K": [-663, -464, -268, -91], "900 K": [-705, -507, -310, -124]}, "seebeck_coefficient_with_scattering_by_density_of_states_microvolt_per_K": {"300 K": [-569, -372, -178, -29], "600 K": [-635, -437, -240, -61], "900 K": [-671, -473, -275, -86]}, "seebeck_coefficient_by_axis_microvolt_per_K": {"a": {"300 K": [-589, -391, -195, -45], "600 K": [-658, -460, -262, -86], "900 K": [-699, -501, -303, -117]}, "c": {"300 K": [-622, -424, -228, -65], "600 K": [-700, -502, -304, -120], "900 K": [-743, -546, -348, -156]}}, "conductivity_over_relaxation_time_1e18_per_ohm_m_s": {"300 K": [0.019, 0.19, 1.9, 18], "600 K": [0.019, 0.19, 1.9, 18], "900 K": [0.018, 0.18, 1.8, 16]}, "conductivity_over_relaxation_time_by_axis_1e18_per_ohm_m_s": {"a": {"300 K": [0.027, 0.27, 2.6, 23], "600 K": [0.025, 0.25, 2.5, 22], "900 K": [0.023, 0.23, 2.3, 20]}, "c": {"300 K": [0.005, 0.05, 0.54, 8.1], "600 K": [0.0064, 0.065, 0.67, 8.3], "900 K": [0.0074, 0.074, 0.75, 8.5]}}, "undoped_seebeck_coefficient_microvolt_per_K": {"900 K": -643}, "undoped_seebeck_coefficient_with_scattering_by_density_of_states_microvolt_per_K": {"900 K": -888}, "undoped_seebeck_coefficient_by_axis_microvolt_per_K": {"a": {"900 K": -758}, "c": {"900 K": -154}}, "undoped_conductivity_over_relaxation_time_1e18_per_ohm_m_s": {"900 K": 0.00076}, "undoped_conductivity_over_relaxation_time_by_axis_1e18_per_ohm_m_s": {"a": {"900 K": 0.00092}, "c": {"900 K": 0.00044}}, "undoped_carriers_of_each_sign_per_cm3": {"900 K": 3.5e+16}, "fermi_level_above_the_conduction_band_bottom_eV": {"300 K": [-0.12, -0.06, 0.01, 0.17], "600 K": [-0.28, -0.16, -0.04, 0.17], "900 K": [-0.47, -0.29, -0.1, 0.14]}, "conductivity_mass_in_electron_masses": {"300 K": [1.5, 1.5, 1.4, 1.5], "600 K": [1.5, 1.5, 1.5, 1.6], "900 K": [1.6, 1.6, 1.6, 1.7]}, "seebeck_mass_in_electron_masses": {"300 K": [2.1, 2.1, 2.0, 1.6], "600 K": [1.9, 1.9, 1.8, 1.6], "900 K": [1.7, 1.7, 1.7, 1.6]}, "highest_power_factor_over_relaxation_time_1e10_W_per_m_K2_s": {"300 K": 8.0, "600 K": 18, "900 K": 27}, "doping_at_that_power_factor_per_cm3": {"300 K": 2e+20, "600 K": 4e+20, "900 K": 6e+20}, "seebeck_coefficient_at_that_power_factor_microvolt_per_K": {"300 K": -158, "600 K": -158, "900 K": -164}, "gap_of_these_bands_eV": 1.58}, "structure": {"origin_choice": 2, "cell": {"a": 5.762, "c": 9.348}, "sites": [["Cu", "8c", 0, 0, 0], ["Hg", "4b", 0, 0.25, 0.625], ["O", "16f", 0.1367, 0.0211, 0.824]], "relaxed_in": "r²SCAN", "starting_structure": "a calculated one, made by putting other elements into a structure from the Materials Project or the Crystallography Open Database and relaxing it with the learned potential PET-OMat"}, "ground_state": {"method": "r²SCAN", "program": "dft", "energy_above_hull_meV_per_atom": 0, "magnetic_order": "none"}, "notes_on_the_results": {"notes": ["The bands are r²SCAN's, corrected by a fit to HSE06's own levels at 36 k-points. Near the edges the fit misses a point that is left out of it by about 8 meV, on average.", "The bands have a gap of 1.58 eV, against a gap of 0.44 eV in r²SCAN with spin–orbit coupling.", "Within 0.3 eV of their bottom, the conduction bands have minima at Γ (one valley).", "The undoped values hang on the gap, and the coefficient above all on the assumption that electrons and holes have the same relaxation time. At 900 K they hold only for a perfect crystal, since a real one's defects can outnumber so few carriers. At 900 K the coefficient can be tens of μV/K off, since the sums count no state over 18 kT from the Fermi level. At 300 and 600 K the gap is too wide for the sums to give them.", "The remaining notes are on the crystal's structure and ground state.", "Learned potentials relaxed some other structures of this formula and put them higher, and DFT didn't calculate them, so one may still be lower.", "In r²SCAN, a gap as narrow as this crystal's is often half the real one, or less."]}, "run_times": {"this_property": ["r²SCAN+SOC single point with band energies, 5 runs (14 atoms, 5×5×5 k-mesh): from 10 s (bands at 6 k-points) to 20 s (bands at 48 k-points) on 16 vCPUs (AMD EPYC), summing to 70 s.", "Gaussian-process model of a hybrid's correction to the bands, 3 runs: 1 s each on 4 vCPUs (AMD EPYC), summing to 3 s.", "HSE06+SOC single point with band energies, 3 runs (14 atoms, 3×3×3 k-mesh, light settings): from 89 s (bands at 12 k-points) to 92 s (bands at 9 k-points) on 16 vCPUs (AMD EPYC), summing to 4.5 min.", "BoltzTraP2, band interpolation and Boltzmann transport (14 atoms, 10 bands, 112 irreducible k-points): 3 s on 4 vCPUs (AMD EPYC).", "BoltzTraP2, band interpolation and search for valleys (14 atoms, 10 bands, 112 irreducible k-points): 2 s on 4 vCPUs (AMD EPYC).", "Together these used 91 vCPU-minutes."]}}